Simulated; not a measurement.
{"formula": "Cr4InAlC2", "space_group": "P-6m2", "property": "magnetocrystalline anisotropy and orbital moments", "method": {"name": "r²SCAN with spin–orbit coupling, in the projected form, by second variation, summed by tetrahedra", "program": "dft", "known_error": "On 20 ferromagnetic metals in our tests, given their measured structures and orders, it had the measured easy direction for 16 and the anisotropy constant within a factor of two for 10, but another order can reverse its sign. r²SCAN has no unique form for spins that can tilt. On 60 random magnets with small cells, in the DFT code but with smearing, older PAW data and coarser k-meshes, the spin–orbit part in its multicollinear form, which we trust less, differed from the projected form's by a median of 21%, and had the other sign for 6. In the projected form, second variation came within 10% of self-consistent runs for 56 of the 58 of those that had both."}, "notes": ["The anisotropy is for 0 K, and includes the dipolar energy. We haven't tested the orbital moments against measurements.", "The remaining notes are on the crystal's structure and ground state.", "r²SCAN puts the magnetic metals Cr, Fe and Co too low in energy beside many of their compounds, so one that has been made can seem unstable, most of all where that element is among its competing phases.", "r²SCAN can give a metal moments that are too large, or that the real one lacks, and can choose the wrong order."], "caution": "Some of these results are doubtful; see the notes after them.", "structure": {"cell": {"a": 3.004, "c": 12.96}, "sites": [["Cr", "2g", 0, 0, 0.3365], ["Cr", "2h", "1/3", "2/3", 0.1793], ["In", "1a", 0, 0, 0], ["Al", "1d", "1/3", "2/3", 0.5], ["C", "2i", "2/3", "1/3", 0.2571]], "relaxed_in": "r²SCAN", "starting_structure": "a calculated one from the Open Quantum Materials Database"}, "values": {"anisotropy_constant_MJ_per_m3": -0.49, "anisotropy_energy_meV_per_magnetic_atom": -0.077, "easy_plane_at_right_angles_to": "c", "direction_is_clear_of_the_k_point_error": true, "spin_magnetisation_T": 0.06, "orbital_moments_μB": {"spins along c": {"Cr1": -0.007, "Cr2": -0.011}, "spins along a": {"Cr1": -0.009, "Cr2": -0.016}}}, "ground_state": {"method": "r²SCAN", "program": "dft", "energy_above_hull_meV_per_atom": 30, "magnetic_order": "ferrimagnetic"}, "notes_on_the_results": {"notes": ["In the calculated order, spins are opposed in all of the Cr1–Cr2 pairs at 2.68 Å and in none of the Cr1–Cr1 pairs at 3.00 Å. An element's sites are numbered as they come in the structure. The real crystal's pattern can be another.", "Spin–orbit coupling is added to the collinear state by second variation. In r²SCAN the spin moments within atomic spheres are Cr1 −1.79, Cr2 1.99, In −0.08, Al 0.10 μB.", "The spins lie in the plane at right angles to c. Along c they cost 0.077 meV per magnetic atom more, so K = −0.49 MJ/m³, to within about 0.03 from the k-points and how they are summed.", "In meV per magnetic atom, the energy along a less that along c is made of +0.006 from spin–orbit coupling in second variation with smearing, −0.010 from removing the smearing and −0.073 from the dipolar fields between the atoms (without a sample's shape). Half the change in each element's spin–orbit energy is Cr +0.040, In −0.027, Al −0.001, C +0.000. That splits what two elements cause together equally between them, and would add up to the first part if second order were exact. The shares leave out what removing the smearing adds, so they are at best a rough guide to which element causes the anisotropy.", "Orbital moments are means over a site's atoms, projected on orthogonalised (Löwdin) atomic orbitals, in second variation, and positive where parallel to the atom's spin.", "The anisotropy field 2|K|/M would be 21.4 T, but no field, magnetic hardness or energy product is given as a value where μ₀M is under 0.2 T.", "The elements' parts nearly cancel, so second variation may be far off a self-consistent result.", "The dipolar part is summed over the spin density of the run without spin–orbit coupling. It leaves out each atom's field on itself, taking an atom to be all the points that lie nearest to it. With touching spheres as the atoms, it would be −0.068 meV per magnetic atom, in place of −0.073.", "In its projected form, r²SCAN sees the spin density only along the direction that is being tested, so a tilt of the spins away from that direction has no exchange field.", "By the DFT code's own check, second variation's spin–orbit part may be off even in sign, through terms of higher order in the coupling or too coarse a k-mesh.", "The finest k-mesh has 11,664 points. The directions' energies are summed on it by tetrahedra, which have no smearing but converge more slowly with the k-mesh. The density, the spin and orbital moments and the elements' shares have a Gaussian smearing of 0.1 eV. The PAW data and the cutoff, of 528 eV, are the defaults of the DFT code."]}, "run_times": {"this_property": ["r²SCAN single point (8 atoms, 432 k-points, spin-polarised): 46 s on 4 vCPUs (Intel Xeon).", "NumPy and SciPy, dipolar sum over the spin density: 8 s on 4 vCPUs (Intel Xeon).", "r²SCAN single point with force-theorem magnetic anisotropy, continued from the converged state, 2 runs (8 atoms, 432 k-points, spin-polarised): 6.0 min (3,456-point k-mesh for the non-self-consistent bands) and 9.3 min (11,664-point k-mesh for the non-self-consistent bands) on 4 vCPUs (Intel Xeon).", "Together these used 65 vCPU-minutes."]}}